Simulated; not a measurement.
{"material": "amorphous SiO₂/largely crystalline HfO₂ with an oxide layer of 50% Ta and 50% Y, at 3.6×10¹⁴ cations/cm²", "family": "thinner and thicker dipole layers between amorphous silica and largely crystalline hafnia", "design": {"dopant": "Y", "codopant": "Ta", "share": 50, "cations": 4}, "added_cations_1e14_per_cm2": {"Ta": 1.81, "Y": 1.81}, "method": "Learned potentials made this structure. NEP89 quenched the two films, and PET-MAD relaxed them, and then, with every mass set to 25 u, melted the middle of the stack at 5000 K, held it at 3200 K for 4.5 ps, cooled it to 1400 K in 9 ps and then to 100 K, and relaxed it. r²SCAN at 500 eV (PAW, Γ point, dipole correction) then relaxed it for up to 12 steps, towards 0.12 eV/Å. Atoms tagged 0 stayed where the potentials put them, and those tagged 2 moved as one body. The undoped stacks' and crystalline oxides' values were calculated beforehand in the DFT code, with the same PAW files. A threshold shift is the vacuum step of a blank, which is the same stack with a layer of HfO₂, less this stack's. The blank's layer has as many cations as this one. What HSE06 adds to the blank is taken from a blank with eight. No cell was tested for whether bonds still join the silica to the hafnia.", "check_against_measurements": "At this dose the method failed its check. With La, Al and Y, mean shifts from the blank were 0.165 V off, where predicting no shift gives 0.166, though the three came out in the measured order. From the stack with no layer, which wasn't the check's zero, they were 0.05 V off. The measured values were interpolated or scaled from other doses, and the other elements and quantities are unchecked at this one. Measured with Ta alone, in other stacks: about +0.1 V from a cap of unknown dose (Sato et al., VLSI Symposium 2008). Measured with Y alone, in other stacks: −0.14 V for 0.1 nm of its oxide, and −0.22 V for 0.7 nm (Zheng et al., IEEE Transactions on Electron Devices, 2022).", "limits": "There is no silicon channel, gate metal or fixed charge, and the layer was put at the interface by hand. The potentials have no explicit long-range electrostatics. PET-MAD's energies favour large dipoles more than r²SCAN's do, so it probably exaggerates differences between layers. The slab's free faces can set its gap. The melt's height is fixed by an assumed volume for each oxide, which the added thickness mostly repeats.", "note": "This is one small glass. Its step scatters from glass to glass by 0.6 to 1.2 V, depending on the layer, so only the mean of many is a prediction. A state's shares are as the DFT code divides it among the atoms, and another division would give other shares.", "zero_of_the_shifts": "The blank only adds HfO₂ to HfO₂, which should shift nothing, yet its vacuum step lies 0.21 ± 0.05 V from that of the stack with no layer, for an unknown cause. So the zero of these shifts is unsure by about that much, and those from the blank were mostly more negative than the measured ones. This layer's mean shift is negative from the blank and positive from the stack with no layer, so the calculation doesn't show which way it moves a threshold.", "threshold_shift_of_all_cells_V": {"mean": -0.13, "standard_error": 0.082, "cells": 127, "mean_from_the_stack_with_no_layer": 0.084}, "r2SCAN": {"vacuum_step_hafnia_less_silica_eV": -0.236, "slab_gap_eV": 3.693, "highest_filled_state_shares": {"O": 0.95, "Si": 0.0, "Hf": 0.04, "Y": 0.0, "Ta": 0.0}, "lowest_empty_state_shares": {"O": 0.35, "Si": 0.01, "Hf": 0.09, "Y": 0.01, "Ta": 0.54}, "threshold_shift_V": -0.751, "largest_force_left_eV_per_angstrom": 0.109, "dopants": {"Ta": {"effective_coordination_number": 4.26, "oxygen_bond_angstrom": 1.913, "share_of_its_oxygens_on_Si": 0.2, "share_of_its_oxygens_on_Hf": 0.7}, "Y": {"effective_coordination_number": 4.74, "oxygen_bond_angstrom": 2.207, "share_of_its_oxygens_on_Si": 0.3, "share_of_its_oxygens_on_Hf": 0.6}}, "Si_O_Si_bridges": 46, "oxygens_on_one_Si": 4, "O_O_bonds": 0}, "structure_from_the_learned_potentials": {"cell_angstrom": [10.5, 10.5, 28.0], "elements": "O O Si O O O O O O Si Si O Si Si Si O O O Si O O O Si O O O Si Si O O Si O O O Si O Si O O Si O O O O O Si O Si O Si Si O O Si Si Si O O O O O Si O O O O Si Si O O O O Hf Hf O Hf O O Hf O Hf O O Hf Hf O Hf O Hf O O O O O O Hf O O O O O Hf O Hf O O Hf Hf O O Hf O O O O O O O O O Hf O O O O Hf O O Hf Hf Hf O O Hf O Hf Hf O O O O O Hf O O O Y Ta O Ta O O Y O O O", "tags": "100001000111110101000100000111101001000111011101100111001001000100101010111212121111222121222211111122111121212122212122121122121111222222221122111111111111", "positions_angstrom": [[5.304, 4.533, 10.125], [2.27, 1.735, 8.365], [4.449, 5.534, 6.167], [8.019, 7.15, 5.175], [8.524, 3.012, 6.399], [10.227, 5.084, 10.453], [5.318, 6.712, 5.426], [0.569, 9.319, 8.615], [6.514, 10.289, 7.665], [2.923, 0.748, 9.546], [1.956, 7.057, 12.373], [5.9, 9.146, 9.776], [9.276, 0.943, 13.872], [0.965, 1.636, 11.735], [6.81, 8.898, 8.482], [8.2, 1.938, 13.168], [5.598, 1.404, 5.802], [8.346, 8.991, 9.091], [6.651, 0.181, 6.067], [6.735, 7.722, 7.372], [9.37, 0.597, 7.818], [5.117, 9.363, 12.02], [8.494, 4.187, 7.512], [1.124, 5.967, 8.29], [9.398, 8.479, 6.866], [2.342, 7.92, 7.144], [1.857, 1.486, 6.777], [9.629, 3.586, 10.144], [4.398, 0.906, 10.226], [1.712, 5.436, 12.8], [7.327, 2.383, 11.877], [7.057, 4.287, 8.212], [4.0, 4.374, 12.384], [2.818, 5.676, 6.073], [5.484, 4.293, 8.557], [1.847, 2.826, 12.481], [4.62, 2.615, 6.3], [8.17, 0.663, 5.63], [8.886, 5.684, 7.096], [5.083, 7.832, 12.646], [0.976, 7.97, 13.194], [5.726, 6.391, 12.035], [1.88, 10.378, 6.545], [3.502, 7.48, 12.648], [0.087, 2.416, 10.65], [1.154, 5.689, 9.895], [4.791, 5.529, 7.762], [2.455, 4.239, 11.95], [5.968, 8.157, 13.999], [1.972, 9.331, 7.778], [1.638, 6.504, 6.824], [8.193, 3.19, 10.76], [0.046, 0.795, 12.781], [5.42, 4.799, 11.708], [9.27, 1.555, 6.495], [6.573, 7.714, 5.753], [1.599, 7.001, 10.756], [0.367, 1.914, 6.218], [4.869, 4.063, 5.567], [6.657, 0.995, 11.289], [4.868, 2.918, 7.901], [9.285, 6.987, 6.213], [3.149, 9.836, 8.77], [6.342, 3.607, 12.344], [9.59, 3.572, 8.54], [6.321, 9.27, 5.28], [5.534, 10.377, 10.812], [9.541, 9.507, 8.122], [1.941, 0.697, 10.851], [3.066, 2.214, 5.98], [2.244, 4.524, 10.36], [0.346, 6.641, 5.822], [4.788, 4.47, 18.71], [8.346, 4.304, 18.751], [10.112, 0.462, 19.068], [3.067, 0.72, 21.288], [6.524, 0.483, 19.124], [8.317, 9.812, 20.809], [4.638, 9.656, 18.681], [6.566, 7.407, 22.823], [10.156, 1.725, 17.296], [5.081, 3.186, 16.969], [8.06, 8.512, 16.652], [6.479, 1.67, 17.453], [10.066, 5.968, 21.299], [3.063, 4.594, 22.773], [8.32, 3.303, 22.396], [9.926, 8.425, 18.865], [4.818, 8.555, 22.393], [6.577, 8.462, 18.98], [1.318, 7.084, 21.007], [4.815, 1.839, 21.002], [4.817, 7.086, 21.005], [3.065, 9.844, 22.756], [1.45, 0.624, 17.164], [8.338, 9.704, 18.725], [0.688, 8.546, 16.711], [9.554, 6.6, 15.362], [8.306, 0.712, 17.338], [9.955, 1.336, 15.258], [10.065, 7.406, 22.822], [3.067, 5.967, 21.299], [3.066, 8.515, 18.446], [1.361, 4.43, 18.663], [4.656, 0.685, 17.317], [6.785, 4.928, 14.788], [6.566, 5.97, 21.296], [3.052, 1.974, 17.062], [10.071, 2.154, 22.816], [3.02, 0.416, 19.226], [8.317, 8.558, 22.394], [5.133, 5.712, 17.066], [8.322, 4.562, 20.816], [1.321, 1.838, 20.997], [1.312, 9.81, 20.809], [3.256, 3.007, 15.305], [6.569, 9.85, 22.765], [1.082, 5.66, 17.064], [4.822, 9.811, 20.81], [10.072, 4.596, 22.774], [1.39, 9.607, 18.57], [3.067, 2.15, 22.823], [6.527, 5.737, 19.2], [5.534, 8.686, 16.632], [4.812, 4.56, 20.817], [4.816, 3.303, 22.398], [8.242, 5.867, 17.308], [6.567, 4.597, 22.767], [4.789, 4.498, 15.386], [6.544, 7.083, 17.593], [10.126, 6.972, 17.447], [3.102, 3.178, 18.638], [8.315, 7.087, 21.005], [10.069, 0.719, 21.29], [6.567, 2.156, 22.819], [1.317, 8.554, 22.394], [6.567, 0.721, 21.291], [3.069, 7.404, 22.825], [10.066, 9.848, 22.764], [8.318, 1.838, 21.003], [10.022, 3.178, 18.807], [10.091, 5.714, 19.16], [1.32, 3.302, 22.395], [1.317, 4.558, 20.814], [6.41, 0.581, 15.457], [3.347, 5.637, 15.024], [10.298, 8.598, 14.771], [8.54, 4.848, 15.434], [1.19, 3.132, 16.925], [6.784, 9.328, 15.326], [6.676, 3.174, 18.861], [8.581, 9.929, 14.137], [1.526, 4.499, 15.128], [9.839, 4.126, 14.408], [3.086, 5.586, 19.191], [8.409, 3.383, 16.733]]}, "structure_after_r2SCAN": {"cell_angstrom": [10.5, 10.5, 28.0], "elements": "O O Si O O O O O O Si Si O Si Si Si O O O Si O O O Si O O O Si Si O O Si O O O Si O Si O O Si O O O O O Si O Si O Si Si O O Si Si Si O O O O O Si O O O O Si Si O O O O Hf Hf O Hf O O Hf O Hf O O Hf Hf O Hf O Hf O O O O O O Hf O O O O O Hf O Hf O O Hf Hf O O Hf O O O O O O O O O Hf O O O O Hf O O Hf Hf Hf O O Hf O Hf Hf O O O O O Hf O O O Y Ta O Ta O O Y O O O", "tags": "100001000111110101000100000111101001000111011101100111001001000100101010111212121111222121222211111122111121212122212122121122121111222222221122111111111111", "positions_angstrom": [[5.242, 4.524, 10.112], [2.27, 1.735, 8.365], [4.449, 5.534, 6.167], [8.019, 7.15, 5.175], [8.524, 3.012, 6.399], [10.223, 5.076, 10.446], [5.318, 6.712, 5.426], [0.569, 9.319, 8.615], [6.514, 10.289, 7.665], [2.889, 0.739, 9.552], [1.936, 7.039, 12.326], [5.869, 9.136, 9.75], [9.173, 0.986, 13.813], [0.915, 1.608, 11.721], [6.81, 8.898, 8.482], [8.147, 1.964, 13.048], [5.598, 1.404, 5.802], [8.343, 8.997, 9.09], [6.651, 0.181, 6.067], [6.735, 7.722, 7.372], [9.37, 0.597, 7.818], [5.074, 9.37, 11.982], [8.494, 4.187, 7.512], [1.124, 5.967, 8.29], [9.398, 8.479, 6.866], [2.342, 7.92, 7.144], [1.857, 1.486, 6.777], [9.603, 3.59, 10.143], [4.353, 0.915, 10.236], [1.628, 5.42, 12.714], [7.27, 2.391, 11.778], [7.057, 4.287, 8.212], [3.96, 4.422, 12.419], [2.818, 5.676, 6.073], [5.484, 4.293, 8.557], [1.832, 2.791, 12.419], [4.62, 2.615, 6.3], [8.17, 0.663, 5.63], [8.886, 5.684, 7.096], [5.055, 7.829, 12.591], [0.953, 7.956, 13.129], [5.706, 6.4, 11.96], [1.88, 10.378, 6.545], [3.482, 7.452, 12.578], [0.012, 2.388, 10.657], [1.155, 5.668, 9.888], [4.791, 5.529, 7.762], [2.423, 4.218, 11.936], [5.931, 8.144, 13.938], [1.972, 9.331, 7.778], [1.638, 6.504, 6.824], [8.132, 3.23, 10.685], [0.001, 0.778, 12.782], [5.379, 4.806, 11.694], [9.27, 1.555, 6.495], [6.573, 7.714, 5.753], [1.601, 6.999, 10.706], [0.367, 1.914, 6.218], [4.869, 4.063, 5.567], [6.645, 0.986, 11.184], [4.868, 2.918, 7.901], [9.285, 6.987, 6.213], [3.149, 9.836, 8.77], [6.268, 3.575, 12.272], [9.59, 3.572, 8.54], [6.321, 9.27, 5.28], [5.498, 10.375, 10.777], [9.541, 9.507, 8.122], [1.873, 0.661, 10.823], [3.066, 2.214, 5.98], [2.245, 4.499, 10.337], [0.346, 6.641, 5.822], [4.47, 4.59, 18.572], [8.038, 4.434, 18.619], [9.797, 0.579, 18.938], [2.739, 0.834, 21.154], [6.194, 0.605, 18.97], [7.989, 9.926, 20.675], [4.321, 9.792, 18.55], [6.238, 7.521, 22.689], [9.862, 1.86, 17.214], [4.76, 3.31, 16.817], [7.792, 8.651, 16.638], [6.147, 1.786, 17.302], [9.739, 6.082, 21.165], [2.735, 4.708, 22.639], [7.992, 3.417, 22.262], [9.609, 8.552, 18.77], [4.49, 8.669, 22.26], [6.231, 8.582, 18.861], [0.99, 7.198, 20.873], [4.488, 1.953, 20.869], [4.49, 7.2, 20.871], [2.737, 9.958, 22.622], [1.151, 0.753, 17.057], [8.024, 9.835, 18.598], [0.4, 8.669, 16.613], [9.244, 6.777, 15.234], [8.0, 0.866, 17.212], [9.769, 1.508, 15.178], [9.738, 7.52, 22.688], [2.739, 6.081, 21.166], [2.763, 8.644, 18.305], [1.047, 4.56, 18.541], [4.336, 0.803, 17.15], [6.461, 5.036, 14.643], [6.238, 6.084, 21.162], [2.738, 2.104, 16.924], [9.743, 2.268, 22.682], [2.712, 0.546, 19.087], [7.989, 8.672, 22.26], [4.823, 5.837, 16.932], [7.994, 4.676, 20.682], [0.993, 1.952, 20.863], [0.985, 9.924, 20.675], [2.918, 3.17, 15.168], [6.241, 9.964, 22.632], [0.717, 5.789, 16.94], [4.494, 9.925, 20.676], [9.744, 4.71, 22.64], [1.09, 9.73, 18.454], [2.739, 2.264, 22.689], [6.207, 5.858, 19.067], [5.271, 8.829, 16.471], [4.485, 4.674, 20.683], [4.488, 3.417, 22.264], [7.915, 6.009, 17.166], [6.24, 4.711, 22.634], [4.445, 4.644, 15.248], [6.22, 7.202, 17.484], [9.778, 7.125, 17.343], [2.798, 3.302, 18.499], [7.988, 7.201, 20.871], [9.741, 0.833, 21.156], [6.239, 2.27, 22.685], [0.989, 8.668, 22.26], [6.239, 0.835, 21.157], [2.742, 7.518, 22.691], [9.738, 9.962, 22.63], [7.99, 1.952, 20.869], [9.707, 3.302, 18.714], [9.754, 5.844, 19.029], [0.992, 3.416, 22.261], [0.989, 4.672, 20.68], [6.171, 0.687, 15.302], [3.003, 5.799, 14.951], [10.194, 8.649, 14.618], [8.219, 5.005, 15.294], [0.887, 3.267, 16.825], [6.593, 9.44, 15.25], [6.376, 3.297, 18.689], [8.464, 9.999, 14.091], [1.188, 4.646, 15.048], [9.521, 4.329, 14.238], [2.764, 5.704, 19.044], [8.179, 3.559, 16.588]]}, "run_times": ["melt and quench of 2 cells with the learned potential PET-MAD, 64 runs (156 atoms): 2,221 to 5,518 s each on 4 vCPUs (AMD EPYC, Intel Xeon).", "r²SCAN relaxation, 127 runs (156 atoms): 96 to 543 s each on 16 vCPUs (AMD EPYC, Intel Xeon).", "HSE06 single point, 4 runs (156 atoms): 345 to 803 s each on 16 vCPUs (AMD EPYC, Intel Xeon)."]}